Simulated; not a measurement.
{"formula": "Sr3In11", "space_group": "Immm", "property": "relaxed structure and formation energy", "method": {"name": "r²SCAN", "program": "dft", "known_error": "On alloys and other crystals with few anions or none in our tests, it missed measured formation enthalpies by 0.05 eV per atom and volumes by 1.5% on average. Its competing phases and elements may have used one too. Put on one zero, their energies agreed within 0.13 meV per atom in nine of ten, but about one magnetic run in fifty ended in another state."}, "notes": ["A learned potential took the relaxation's first steps, and DFT finished it. No distortion of lower symmetry was looked for, except any that an order of spins or orbitals brings, so the crystal may be unstable against one.", "The hull is built from a list of measured and predicted phases of these elements, in the same method. Most of those were relaxed by a learned potential and then loosely by DFT, which in a few left the potential's cell as it was.", "The states at the Fermi level are averaged over about 0.1 eV.", "A label such as Sr1 counts that element's sites, in the structure's order.", "The formation energy is relative to fcc Sr (ferromagnetic in r²SCAN, unlike the real metal; the moments lower it by about 8 meV per atom) and tetragonal In.", "Our list of phases has no other structure of this formula, so none was compared.", "The relaxed crystal is itself among the listed phases, one from the Materials Project."], "values": {"formation_energy_eV_per_atom": -0.423, "energy_above_hull_meV_per_atom": 7, "cohesive_energy_eV_per_atom": 2.69, "band_gap_eV": 0.0, "states_at_fermi_level_per_eV_per_atom": 0.38, "unenhanced_sommerfeld_coefficient_mJ_per_K2_per_mol_of_atoms": 0.9, "density_g_per_cm3": 6.36, "volume_Å3_per_atom": 28.47, "magnetic_order": "none", "dimensions_of_bonding": 3, "is_polar": false, "nearest_neighbours_Å": {"In–In": 2.86, "Sr–In": 3.51}, "neighbours": {"Sr1": "12 In (8 at 3.64 and 4 at 3.78 Å)", "Sr2": "14 In at 3.51 to 3.93 Å", "In1": "8 In (4 at 3.31 and 4 at 3.34 Å) and 4 Sr at 3.62 Å [cuboctahedron]", "In2": "8 In (2 at 3.02, 4 at 3.25 and 2 at 3.34 Å) and 2 Sr at 3.51 Å", "In3": "6 In at 2.98 to 3.31 Å and 4 Sr (2 at 3.58, 1 at 3.78 and 1 at 3.93 Å) [2 more In at 3.87 Å]", "In4": "5 In at 2.86 to 3.02 Å and 4 Sr (2 at 3.60 and 2 at 3.64 Å)"}, "lowest_mixture_of_other_formulas": [{"formula": "SrIn4", "space_group": "I4/mmm", "share_of_atoms": 0.893, "formation_energy_eV_per_atom": -0.407, "structure_is_from": "the Materials Project"}, {"formula": "SrIn2", "space_group": "P6_3/mmc", "share_of_atoms": 0.107, "formation_energy_eV_per_atom": -0.621, "structure_is_from": "the Materials Project"}], "energy_above_that_mixture_meV_per_atom": 7}, "measured": ["Measured: volume 28.10 Å³/atom (170 K, diffraction)."], "structure": {"cell": {"a": 4.894, "b": 11.352, "c": 14.349}, "sites": [["Sr", "2a", 0, 0, 0], ["Sr", "4i", 0, 0, 0.3138], ["In", "2d", 0.5, 0, 0.5], ["In", "4h", 0, 0.2, 0.5], ["In", "8l", 0, 0.2755, 0.1476], ["In", "8l", 0, 0.374, 0.341]], "relaxed_in": "r²SCAN", "before_relaxation": {"source": "a calculated one from the Materials Project", "space_group": "Immm", "cell": {"a": 4.845, "b": 11.421, "c": 14.449}, "sites": [["Sr", "2a", 0, 0, 0], ["Sr", "4i", 0, 0, 0.3137], ["In", "2d", 0.5, 0, 0.5], ["In", "4h", 0, 0.2005, 0.5], ["In", "8l", 0, 0.2765, 0.1483], ["In", "8l", 0, 0.3739, 0.3413]]}}, "notes_on_the_results": {"notes": ["No moments survive from a start with parallel spins."]}, "run_times": {"relaxation_and_ground_state": ["r²SCAN single point, 3 runs (14 atoms): from 14 s (81 k-points, light settings) to 24 s (81 k-points, spin-polarised, light settings) on 4 vCPUs (AMD EPYC), summing to 54 s.", "r²SCAN single point (14 atoms, 288 k-points): 18 s on 16 vCPUs (AMD EPYC).", "r²SCAN relaxation (14 atoms, 96 k-points, 4 steps): 11 s on 16 vCPUs (Intel Xeon).", "r²SCAN single point with band energies (14 atoms, 135 k-points, bands at 114 k-points): 18 s on 16 vCPUs (AMD EPYC).", "Together these used 16 vCPU-minutes."]}}